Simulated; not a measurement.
{"series": "A free film of tetragonal (P4₂/nmc) Hf0.5Zr0.5O2 with (101) faces, 6 layers of cations thick, at its crystal's own lattice, with both faces ended alike, doped with 1 × (1 Ti for Hf) in the cell", "what_changes": "the ending", "about": "These values are gathered from the members' own records, and the series may have further members that aren't given here. A pair of members is compared in the methods that have both. The methods disagree on it if two put it in opposite orders, each by more than any stated margin, and it's otherwise too close to tell if one is within that margin. Signs are counted likewise. A percentage is null where the mean size is within the margin. Agreement between methods doesn't show that they're right.", "quantities": [{"quantity": "the segregation energy from the middle to the top layer, in eV for each atom of the first-named dopant", "methods_and_checks": ["Single points, in VASP unless another code is named, on r²SCAN+rVV10 structures that the learned potential PET-MAD searched, at 0 K with static nuclei. One-shot HSE06 is HSE06's energy and levels on r²SCAN+rVV10's orbitals, without self-consistency. Each member is in the lowest form that was found to keep its phase and its dopants' depth, and their sites in those needn't be alike. r²SCAN+rVV10's segregation energies, against 4 estimated from annealed surfaces (Y in ZrO2 and Al2O3, Ca in MgO and Mg in Al2O3): 143% off on average (our mark is 50%), and 3 are too large in size; 4 of 4 have the right sign. This missed our marks. Their trends across dopants, and the solution energies, are unchecked. A search with twice the effort, from another seed, found a lower form, by over 0.05 eV a cell, in 3 of 35 of the dopants' depths that keep their phase. The largest gain was 1.05 eV a cell, or 70% of their mean solution energy."], "members": [{"member": "bare", "note": "Its record lists doubts.", "r²SCAN+rVV10": 0.014, "r²SCAN": -0.065, "PBEsol": 0.023, "LDA": 0.186, "one-shot HSE06": -0.153}, {"member": "2 × (H2O taken up) on each face", "note": "Its record lists doubts.", "r²SCAN+rVV10": -0.332, "r²SCAN": -0.371, "PBEsol": -0.19, "LDA": 0.006, "one-shot HSE06": -0.359}], "agreement": {"margin": 0.03, "all methods": {"on_each_member's_sign": {"agree": 0, "disagree": 1, "too_close_to_tell": 1}, "on_each_pair's_order": {"agree": 1, "disagree": 0}}, "r²SCAN against r²SCAN+rVV10": {"on_each_member's_sign": {"agree": 1, "disagree": 0, "too_close_to_tell": 1}, "on_each_pair's_order": {"agree": 1, "disagree": 0}, "mean_difference": -0.059, "mean_absolute_difference_as_percent_of_the_mean_size": 34.1, "mean_absolute_difference_in_changes_between_members_as_percent_of_their_mean_size": 11.6}, "PBEsol against r²SCAN+rVV10": {"on_each_member's_sign": {"agree": 1, "disagree": 0, "too_close_to_tell": 1}, "on_each_pair's_order": {"agree": 1, "disagree": 0}, "mean_difference": 0.0755, "mean_absolute_difference_as_percent_of_the_mean_size": 43.6, "mean_absolute_difference_in_changes_between_members_as_percent_of_their_mean_size": 38.4}, "LDA against r²SCAN+rVV10": {"on_each_member's_sign": {"agree": 0, "disagree": 0, "too_close_to_tell": 2}, "on_each_pair's_order": {"agree": 1, "disagree": 0}, "mean_difference": 0.255, "mean_absolute_difference_as_percent_of_the_mean_size": 147.4, "mean_absolute_difference_in_changes_between_members_as_percent_of_their_mean_size": 48.0}, "one-shot HSE06 against r²SCAN+rVV10": {"on_each_member's_sign": {"agree": 1, "disagree": 0, "too_close_to_tell": 1}, "on_each_pair's_order": {"agree": 1, "disagree": 0}, "mean_difference": -0.097, "mean_absolute_difference_as_percent_of_the_mean_size": 56.1, "mean_absolute_difference_in_changes_between_members_as_percent_of_their_mean_size": 40.5}}}, {"quantity": "the segregation energy from the middle to the second layer, in eV for each atom of the first-named dopant", "methods_and_checks": ["Single points, in VASP unless another code is named, on r²SCAN+rVV10 structures that the learned potential PET-MAD searched, at 0 K with static nuclei. One-shot HSE06 is HSE06's energy and levels on r²SCAN+rVV10's orbitals, without self-consistency. Each member is in the lowest form that was found to keep its phase and its dopants' depth, and their sites in those needn't be alike. r²SCAN+rVV10's segregation energies, against 4 estimated from annealed surfaces (Y in ZrO2 and Al2O3, Ca in MgO and Mg in Al2O3): 143% off on average (our mark is 50%), and 3 are too large in size; 4 of 4 have the right sign. This missed our marks. Their trends across dopants, and the solution energies, are unchecked. A search with twice the effort, from another seed, found a lower form, by over 0.05 eV a cell, in 3 of 35 of the dopants' depths that keep their phase. The largest gain was 1.05 eV a cell, or 70% of their mean solution energy."], "members": [{"member": "bare", "note": "Its record lists doubts.", "r²SCAN+rVV10": -0.062, "r²SCAN": -0.077, "PBEsol": -0.088, "LDA": -0.1, "one-shot HSE06": -0.133}, {"member": "2 × (H2O taken up) on each face", "note": "Its record lists doubts.", "r²SCAN+rVV10": -0.169, "r²SCAN": -0.184, "PBEsol": -0.144, "LDA": -0.089, "one-shot HSE06": -0.181}], "agreement": {"margin": 0.03, "all methods": {"on_each_member's_sign": {"agree": 2, "disagree": 0}, "on_each_pair's_order": {"agree": 0, "disagree": 0, "too_close_to_tell": 1}}, "r²SCAN against r²SCAN+rVV10": {"on_each_member's_sign": {"agree": 2, "disagree": 0}, "on_each_pair's_order": {"agree": 1, "disagree": 0}, "mean_difference": -0.015, "mean_absolute_difference_as_percent_of_the_mean_size": 13.0, "mean_absolute_difference_in_changes_between_members_as_percent_of_their_mean_size": 0.0}, "PBEsol against r²SCAN+rVV10": {"on_each_member's_sign": {"agree": 2, "disagree": 0}, "on_each_pair's_order": {"agree": 1, "disagree": 0}, "mean_difference": -0.0005, "mean_absolute_difference_as_percent_of_the_mean_size": 22.1, "mean_absolute_difference_in_changes_between_members_as_percent_of_their_mean_size": 47.7}, "LDA against r²SCAN+rVV10": {"on_each_member's_sign": {"agree": 2, "disagree": 0}, "on_each_pair's_order": {"agree": 0, "disagree": 0, "too_close_to_tell": 1}, "mean_difference": 0.021, "mean_absolute_difference_as_percent_of_the_mean_size": 51.1, "mean_absolute_difference_in_changes_between_members_as_percent_of_their_mean_size": 110.3}, "one-shot HSE06 against r²SCAN+rVV10": {"on_each_member's_sign": {"agree": 2, "disagree": 0}, "on_each_pair's_order": {"agree": 1, "disagree": 0}, "mean_difference": -0.0415, "mean_absolute_difference_as_percent_of_the_mean_size": 35.9, "mean_absolute_difference_in_changes_between_members_as_percent_of_their_mean_size": 55.1}}}, {"quantity": "the segregation energy from the second to the top layer, in eV for each atom of the first-named dopant", "methods_and_checks": ["Single points, in VASP unless another code is named, on r²SCAN+rVV10 structures that the learned potential PET-MAD searched, at 0 K with static nuclei. One-shot HSE06 is HSE06's energy and levels on r²SCAN+rVV10's orbitals, without self-consistency. Each member is in the lowest form that was found to keep its phase and its dopants' depth, and their sites in those needn't be alike. r²SCAN+rVV10's segregation energies, against 4 estimated from annealed surfaces (Y in ZrO2 and Al2O3, Ca in MgO and Mg in Al2O3): 143% off on average (our mark is 50%), and 3 are too large in size; 4 of 4 have the right sign. This missed our marks. Their trends across dopants, and the solution energies, are unchecked. A search with twice the effort, from another seed, found a lower form, by over 0.05 eV a cell, in 3 of 35 of the dopants' depths that keep their phase. The largest gain was 1.05 eV a cell, or 70% of their mean solution energy."], "members": [{"member": "bare", "note": "Its record lists doubts.", "r²SCAN+rVV10": 0.075, "r²SCAN": 0.012, "PBEsol": 0.111, "LDA": 0.286, "one-shot HSE06": -0.02}, {"member": "2 × (H2O taken up) on each face", "note": "Its record lists doubts.", "r²SCAN+rVV10": -0.163, "r²SCAN": -0.187, "PBEsol": -0.046, "LDA": 0.095, "one-shot HSE06": -0.178}], "agreement": {"margin": 0.03, "all methods": {"on_each_member's_sign": {"agree": 0, "disagree": 1, "too_close_to_tell": 1}, "on_each_pair's_order": {"agree": 1, "disagree": 0}}, "r²SCAN against r²SCAN+rVV10": {"on_each_member's_sign": {"agree": 1, "disagree": 0, "too_close_to_tell": 1}, "on_each_pair's_order": {"agree": 1, "disagree": 0}, "mean_difference": -0.0435, "mean_absolute_difference_as_percent_of_the_mean_size": 36.6, "mean_absolute_difference_in_changes_between_members_as_percent_of_their_mean_size": 16.4}, "PBEsol against r²SCAN+rVV10": {"on_each_member's_sign": {"agree": 2, "disagree": 0}, "on_each_pair's_order": {"agree": 1, "disagree": 0}, "mean_difference": 0.0765, "mean_absolute_difference_as_percent_of_the_mean_size": 64.3, "mean_absolute_difference_in_changes_between_members_as_percent_of_their_mean_size": 34.0}, "LDA against r²SCAN+rVV10": {"on_each_member's_sign": {"agree": 1, "disagree": 1}, "on_each_pair's_order": {"agree": 1, "disagree": 0}, "mean_difference": 0.234, "mean_absolute_difference_as_percent_of_the_mean_size": 197.1, "mean_absolute_difference_in_changes_between_members_as_percent_of_their_mean_size": 19.7}, "one-shot HSE06 against r²SCAN+rVV10": {"on_each_member's_sign": {"agree": 1, "disagree": 0, "too_close_to_tell": 1}, "on_each_pair's_order": {"agree": 1, "disagree": 0}, "mean_difference": -0.055, "mean_absolute_difference_as_percent_of_the_mean_size": 46.2, "mean_absolute_difference_in_changes_between_members_as_percent_of_their_mean_size": 33.6}}}, {"quantity": "the solution energy in the middle, against the dopants' and the host's own compounds, in eV for each atom of the first-named dopant", "methods_and_checks": ["Single points, in VASP unless another code is named, on r²SCAN+rVV10 structures that the learned potential PET-MAD searched, at 0 K with static nuclei. One-shot HSE06 is HSE06's energy and levels on r²SCAN+rVV10's orbitals, without self-consistency. Each member is in the lowest form that was found to keep its phase and its dopants' depth, and their sites in those needn't be alike. r²SCAN+rVV10's segregation energies, against 4 estimated from annealed surfaces (Y in ZrO2 and Al2O3, Ca in MgO and Mg in Al2O3): 143% off on average (our mark is 50%), and 3 are too large in size; 4 of 4 have the right sign. This missed our marks. Their trends across dopants, and the solution energies, are unchecked. A search with twice the effort, from another seed, found a lower form, by over 0.05 eV a cell, in 3 of 35 of the dopants' depths that keep their phase. The largest gain was 1.05 eV a cell, or 70% of their mean solution energy."], "members": [{"member": "bare", "note": "Its record lists doubts.", "r²SCAN+rVV10": 0.17, "r²SCAN": 0.158, "PBEsol": 0.134, "LDA": 0.17, "one-shot HSE06": 0.207}, {"member": "2 × (H2O taken up) on each face", "note": "Its record lists doubts.", "r²SCAN+rVV10": 0.175, "r²SCAN": 0.19, "PBEsol": 0.144, "LDA": 0.111, "one-shot HSE06": 0.237}], "agreement": {"margin": 0.03, "all methods": {"on_each_member's_sign": {"agree": 2, "disagree": 0}, "on_each_pair's_order": {"agree": 0, "disagree": 1}}, "r²SCAN against r²SCAN+rVV10": {"on_each_member's_sign": {"agree": 2, "disagree": 0}, "on_each_pair's_order": {"agree": 0, "disagree": 0, "too_close_to_tell": 1}, "mean_difference": 0.0015, "mean_absolute_difference_as_percent_of_the_mean_size": 7.8, "mean_absolute_difference_in_changes_between_members_as_percent_of_their_mean_size": null}, "PBEsol against r²SCAN+rVV10": {"on_each_member's_sign": {"agree": 2, "disagree": 0}, "on_each_pair's_order": {"agree": 0, "disagree": 0, "too_close_to_tell": 1}, "mean_difference": -0.0335, "mean_absolute_difference_as_percent_of_the_mean_size": 19.4, "mean_absolute_difference_in_changes_between_members_as_percent_of_their_mean_size": null}, "LDA against r²SCAN+rVV10": {"on_each_member's_sign": {"agree": 2, "disagree": 0}, "on_each_pair's_order": {"agree": 0, "disagree": 0, "too_close_to_tell": 1}, "mean_difference": -0.032, "mean_absolute_difference_as_percent_of_the_mean_size": 18.6, "mean_absolute_difference_in_changes_between_members_as_percent_of_their_mean_size": null}, "one-shot HSE06 against r²SCAN+rVV10": {"on_each_member's_sign": {"agree": 2, "disagree": 0}, "on_each_pair's_order": {"agree": 0, "disagree": 0, "too_close_to_tell": 1}, "mean_difference": 0.0495, "mean_absolute_difference_as_percent_of_the_mean_size": 28.7, "mean_absolute_difference_in_changes_between_members_as_percent_of_their_mean_size": null}}}, {"quantity": "the solution energy in the top layer, against the dopants' and the host's own compounds, in eV for each atom of the first-named dopant", "methods_and_checks": ["Single points, in VASP unless another code is named, on r²SCAN+rVV10 structures that the learned potential PET-MAD searched, at 0 K with static nuclei. One-shot HSE06 is HSE06's energy and levels on r²SCAN+rVV10's orbitals, without self-consistency. Each member is in the lowest form that was found to keep its phase and its dopants' depth, and their sites in those needn't be alike. r²SCAN+rVV10's segregation energies, against 4 estimated from annealed surfaces (Y in ZrO2 and Al2O3, Ca in MgO and Mg in Al2O3): 143% off on average (our mark is 50%), and 3 are too large in size; 4 of 4 have the right sign. This missed our marks. Their trends across dopants, and the solution energies, are unchecked. A search with twice the effort, from another seed, found a lower form, by over 0.05 eV a cell, in 3 of 35 of the dopants' depths that keep their phase. The largest gain was 1.05 eV a cell, or 70% of their mean solution energy."], "members": [{"member": "bare", "note": "Its record lists doubts.", "r²SCAN+rVV10": 0.184, "r²SCAN": 0.093, "PBEsol": 0.157, "LDA": 0.357, "one-shot HSE06": 0.055}, {"member": "2 × (H2O taken up) on each face", "note": "Its record lists doubts.", "r²SCAN+rVV10": -0.156, "r²SCAN": -0.181, "PBEsol": -0.046, "LDA": 0.117, "one-shot HSE06": -0.121}], "agreement": {"margin": 0.03, "all methods": {"on_each_member's_sign": {"agree": 1, "disagree": 1}, "on_each_pair's_order": {"agree": 1, "disagree": 0}}, "r²SCAN against r²SCAN+rVV10": {"on_each_member's_sign": {"agree": 2, "disagree": 0}, "on_each_pair's_order": {"agree": 1, "disagree": 0}, "mean_difference": -0.058, "mean_absolute_difference_as_percent_of_the_mean_size": 34.1, "mean_absolute_difference_in_changes_between_members_as_percent_of_their_mean_size": 19.4}, "PBEsol against r²SCAN+rVV10": {"on_each_member's_sign": {"agree": 2, "disagree": 0}, "on_each_pair's_order": {"agree": 1, "disagree": 0}, "mean_difference": 0.0415, "mean_absolute_difference_as_percent_of_the_mean_size": 40.3, "mean_absolute_difference_in_changes_between_members_as_percent_of_their_mean_size": 40.3}, "LDA against r²SCAN+rVV10": {"on_each_member's_sign": {"agree": 1, "disagree": 1}, "on_each_pair's_order": {"agree": 1, "disagree": 0}, "mean_difference": 0.223, "mean_absolute_difference_as_percent_of_the_mean_size": 131.2, "mean_absolute_difference_in_changes_between_members_as_percent_of_their_mean_size": 29.4}, "one-shot HSE06 against r²SCAN+rVV10": {"on_each_member's_sign": {"agree": 2, "disagree": 0}, "on_each_pair's_order": {"agree": 1, "disagree": 0}, "mean_difference": -0.047, "mean_absolute_difference_as_percent_of_the_mean_size": 48.2, "mean_absolute_difference_in_changes_between_members_as_percent_of_their_mean_size": 48.2}}}, {"quantity": "the change in the top's vacuum level over the bottom's, with the dopants in the top layer, in eV", "methods_and_checks": [{"for": ["bare"], "about": "Single points, in VASP unless another code is named, on r²SCAN+rVV10 structures that the learned potential PET-MAD searched, at 0 K with static nuclei. One-shot HSE06 is HSE06's energy and levels on r²SCAN+rVV10's orbitals, without self-consistency. Each member is in the lowest form that was found to keep its phase and its dopants' depth, and their sites in those needn't be alike. It hasn't been checked against measurements. A search with twice the effort, from another seed, found a lower form, by over 0.05 eV a cell, in 3 of 35 of the dopants' depths that keep their phase. The largest gain was 1.05 eV a cell, or 70% of their mean solution energy. A doped film often has several nearly tied forms, and which is lowest can change the vacuum's step by 1 eV, or as much as its whole size."}, {"for": ["2 × (H2O taken up) on each face"], "about": "Single points, in VASP unless another code is named, on r²SCAN+rVV10 structures that the learned potential PET-MAD searched, at 0 K with static nuclei. One-shot HSE06 is HSE06's energy and levels on r²SCAN+rVV10's orbitals, without self-consistency. Each member is in the lowest form that was found to keep its phase and its dopants' depth, and their sites in those needn't be alike. It hasn't been checked against measurements. A search with twice the effort, from another seed, found a lower form, by over 0.05 eV a cell, in 3 of 35 of the dopants' depths that keep their phase. The largest gain was 1.05 eV a cell, or 70% of their mean solution energy. With hydrogen on the faces, the levels depend on which of several nearly tied arrangements is lowest. In 33 of our first 94 watered films with several forms, those within 0.1 eV of each other differed by over 0.5 eV in the vacuum's step, and by up to 1.9 eV, or 30% of an ionisation energy. A doped film often has several nearly tied forms, and which is lowest can change the vacuum's step by 1 eV, or as much as its whole size."}], "members": [{"member": "bare", "note": "Its record lists doubts.", "r²SCAN+rVV10": -0.21, "r²SCAN": -0.2, "PBEsol": -0.2, "LDA": -0.2}, {"member": "2 × (H2O taken up) on each face", "note": "Its record lists doubts.", "r²SCAN+rVV10": -0.15, "r²SCAN": -0.15, "PBEsol": -0.12, "LDA": -0.13}], "agreement": {"margin": 0.05, "all methods": {"on_each_member's_sign": {"agree": 2, "disagree": 0}, "on_each_pair's_order": {"agree": 0, "disagree": 0, "too_close_to_tell": 1}}, "r²SCAN against r²SCAN+rVV10": {"on_each_member's_sign": {"agree": 2, "disagree": 0}, "on_each_pair's_order": {"agree": 0, "disagree": 0, "too_close_to_tell": 1}, "mean_difference": 0.005, "mean_absolute_difference_as_percent_of_the_mean_size": 2.8, "mean_absolute_difference_in_changes_between_members_as_percent_of_their_mean_size": 16.7}, "PBEsol against r²SCAN+rVV10": {"on_each_member's_sign": {"agree": 2, "disagree": 0}, "on_each_pair's_order": {"agree": 1, "disagree": 0}, "mean_difference": 0.02, "mean_absolute_difference_as_percent_of_the_mean_size": 11.1, "mean_absolute_difference_in_changes_between_members_as_percent_of_their_mean_size": 33.3}, "LDA against r²SCAN+rVV10": {"on_each_member's_sign": {"agree": 2, "disagree": 0}, "on_each_pair's_order": {"agree": 1, "disagree": 0}, "mean_difference": 0.015, "mean_absolute_difference_as_percent_of_the_mean_size": 8.3, "mean_absolute_difference_in_changes_between_members_as_percent_of_their_mean_size": 16.7}}}]}